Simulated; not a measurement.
{"formula": "TlPd3O4", "space_group": "Fm-3m", "property": "infrared spectrum", "method": {"name": "r²SCAN, from the harmonic vibrations at Γ and the Born charges", "program": "dft", "known_error": "In our tests of r²SCAN on 200 measured infrared and Raman lines of 41 crystals, half of the frequencies were within 1.6% and nine in ten within 7%, soft ones worst, but no intensity was compared with a measurement."}, "notes": ["By symmetry, the optical modes are A1g + Eg + 2T2g, seen in Raman spectra alone; 6T1u, seen in infrared spectra alone; and 2A2u + 2Eu + T1g + 3T2u, seen in neither.", "Only a few kinds of bond are examined in naming a mode's motion, so it may also stretch others.", "The lines are at their harmonic, transverse frequencies. Stability away from Γ wasn't calculated. Intensities are areas, averaged over directions and for a mole of the formula as it's written. A relative one has the largest as 100, and is null where symmetry forbids the line. Only the main shares of the kinetic energy are given.", "The values leave out spin–orbit coupling.", "The remaining notes are on the crystal's structure and ground state.", "In our tests on compounds of Rh, Ir, Pd, Pt or Au with oxygen or a halogen, the gap in r²SCAN was typically 30 to 50% narrower than HSE06's, which may itself be too wide.", "With spin–orbit coupling a gap in r²SCAN is usually too narrow, so it needn't be nearer the real one than the gap without."], "values": {"infrared_active_lines": 6, "strongest_line_cm-1": 607, "its_intensity_km_per_mol": 1575, "total_intensity_km_per_mol": 2059, "highest_polar_longitudinal_frequency_cm-1": 626, "lines": [{"frequency_cm-1": 23, "symmetry": "T1u", "relative_intensity": 3, "raman_active": false, "kinetic_energy": "Tl 86%"}, {"frequency_cm-1": 106, "symmetry": "T1u", "relative_intensity": 13, "raman_active": false, "kinetic_energy": "Tl 64%, Pd 34%"}, {"frequency_cm-1": 122, "symmetry": "T2u", "relative_intensity": null, "raman_active": false, "kinetic_energy": "Pd 97%"}, {"frequency_cm-1": 152, "symmetry": "Eu", "relative_intensity": null, "raman_active": false, "kinetic_energy": "Pd 89%"}, {"frequency_cm-1": 187, "symmetry": "T2u", "relative_intensity": null, "raman_active": false, "kinetic_energy": "Pd 92%"}, {"frequency_cm-1": 188, "symmetry": "T1u", "relative_intensity": 6, "raman_active": false, "kinetic_energy": "Pd 90%"}, {"frequency_cm-1": 262, "symmetry": "A2u", "relative_intensity": null, "raman_active": false, "kinetic_energy": "Pd 96%"}, {"frequency_cm-1": 271, "symmetry": "T1u", "relative_intensity": 0, "raman_active": false, "kinetic_energy": "Pd 88%"}, {"frequency_cm-1": 370, "symmetry": "T2g", "relative_intensity": null, "raman_active": true, "kinetic_energy": "O 100%"}, {"frequency_cm-1": 467, "symmetry": "A2u", "relative_intensity": null, "raman_active": false, "kinetic_energy": "O 96%"}, {"frequency_cm-1": 475, "symmetry": "A1g", "relative_intensity": null, "raman_active": true, "kinetic_energy": "O 100%"}, {"frequency_cm-1": 516, "symmetry": "T1u", "relative_intensity": 7, "raman_active": false, "kinetic_energy": "O 89%"}, {"frequency_cm-1": 531, "symmetry": "T1g", "relative_intensity": null, "raman_active": false, "kinetic_energy": "O 100%", "motion": "stretches Pd–O"}, {"frequency_cm-1": 541, "symmetry": "T2g", "relative_intensity": null, "raman_active": true, "kinetic_energy": "O 100%", "motion": "stretches Pd–O"}, {"frequency_cm-1": 565, "symmetry": "Eg", "relative_intensity": null, "raman_active": true, "kinetic_energy": "O 100%", "motion": "stretches Pd–O"}, {"frequency_cm-1": 588, "symmetry": "Eu", "relative_intensity": null, "raman_active": false, "kinetic_energy": "O 89%", "motion": "stretches Pd–O"}, {"frequency_cm-1": 604, "symmetry": "T2u", "relative_intensity": null, "raman_active": false, "kinetic_energy": "O 89%", "motion": "stretches Pd–O"}, {"frequency_cm-1": 607, "symmetry": "T1u", "relative_intensity": 100, "raman_active": false, "kinetic_energy": "O 88%", "motion": "stretches Pd–O"}]}, "structure": {"cell": {"a": 9.621}, "sites": [["Tl", "4a", 0, 0, 0], ["Tl", "4b", 0.5, 0.5, 0.5], ["Pd", "24d", 0, 0.25, 0.25], ["O", "32f", 0.1418, 0.1418, 0.1418]], "relaxed_in": "r²SCAN", "starting_structure": "a calculated one from the Materials Project"}, "ground_state": {"method": "r²SCAN", "program": "dft", "energy_above_hull_meV_per_atom": 0, "magnetic_order": "none"}, "notes_on_the_results": {"notes": ["The Born charges, as means over directions and each element's atoms, are 3.01 for Tl, 0.78 for Pd and −1.34 for O. A line's dipole needn't follow from the mean Born charges, since their principal values run from 2.45 to 3.57 for Tl, from −2.05 to 2.26 for Pd and from −1.74 to −0.53 for O. A flat surface's strongest phonon polariton, at which the permittivity is −1, lies at 624 cm⁻¹."]}, "run_times": {"this_property": ["r²SCAN DFPT Γ-point phonons, permittivity and Born charges with their ground state (16 atoms, 4×4×4 k-mesh, further k-points of its own for the field's response): 31 s on 16 vCPUs (AMD EPYC).", "r²SCAN DFPT Γ-point phonons with their ground state (16 atoms, 7×7×7 k-mesh): 81 s on 16 vCPUs (AMD EPYC).", "Together these used 30 vCPU-minutes."]}}